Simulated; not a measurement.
{"formula": "U2W3Si4", "space_group": "P2_1/c", "property": "surface energy and work function", "of": {"face": "(0 0 1)", "termination": "half a plane of W, with U at 0.37 Å beneath it as cut"}, "method": {"name": "r²SCAN on a slab", "program": "dft", "known_error": "In our r²SCAN tests on four faces of Fe and Ni, work functions were 0.25 to 1.0 eV too low, and Fe's mean surface energy matched measurement; other magnets' are untested."}, "notes": ["The slab was started in the crystal's magnetic order, and no other was tried at the face.", "Its f electrons can settle in other orbitals than the crystal's, which isn't checked directly. In our tests that moved a metal's surface energy by about 0.1 J/m², and made an oxide's far too high.", "The surface stress is rough: in our test on one face of a metal, it went from 0.8 to 1.9 N/m with the mesh and the thickness.", "The moments are sizes, for each element's outermost atoms, however deep those lie. Each is within a sphere whose radius is about 0.4 of its atom's shortest bond, so a change in that bond at the face changes the value by that alone.", "The cut leaves half of one plane on each side, and a face that ends in a whole plane can have very different values.", "The slab is bare and stoichiometric. A learned potential (PET-OMat) chose its cut and starting positions, from which r²SCAN relaxed it. A reconstruction may have been missed, and no other thickness was tried.", "The values leave out spin–orbit coupling.", "The remaining notes are on the crystal's structure and ground state.", "A partly filled 5f shell has several states in r²SCAN, and a calculation can end in one that is up to 0.1 eV per atom above the lowest, with another gap and another ranking of the magnetic orders. In our tests, r²SCAN's volumes for metals with moments on uranium ran from 4% too small to 7% too large.", "DFT can miss strong correlation in the 5f bands of uranium, so the real states at the Fermi level may be quite different.", "r²SCAN can give a metal moments that are too large, or that the real one lacks, and can choose the wrong order."], "caution": "The crystal's structure or ground state is in some doubt; see the notes after the results.", "values": {"surface_energy_J_per_m2": 2.1, "work_function_eV": 3.38, "tensile_surface_stress_averaged_over_directions_N_per_m": 2.5, "outer_atoms_move_out_from_slab_middle_A": {"W": -0.45}, "moment_within_spheres_of_topmost_atoms_μB": {"U": 2.41}, "their_moment_within_spheres_in_the_crystal_μB": {"U": 1.92}}, "structure": {"cell": {"a": 6.877, "b": 6.907, "c": 6.733, "beta": 109.44}, "sites": [["U", "4e", 0.3121, 0.1656, 0.4418], ["W", "2a", 0, 0, 0], ["W", "4e", 0.2547, 0.6633, 0.2469], ["Si", "4e", 0.0024, 0.633, 0.869], ["Si", "4e", 0.4094, 0.5434, 0.6291]], "relaxed_in": "r²SCAN", "starting_structure": "a calculated one from the Materials Project", "slab": {"atoms": 72, "thickness_A": 12.7, "surface_cell": {"a": 6.91, "b": 13.75, "gamma": 90.0}}}, "ground_state": {"method": "r²SCAN", "program": "dft", "energy_above_hull_meV_per_atom": 0, "magnetic_order": "ferromagnetic"}, "notes_on_the_results": {"notes": ["The cut breaks 14.7 W–Si (2.57 to 2.69 Å), 12.6 U–Si (2.86 to 3.01 Å), 12.6 U–W (3.17 to 3.26 Å), 6.3 U–U (3.34 to 3.56 Å), 4.2 Si–Si (2.53 to 2.56 Å) and 4.2 W–W (3.04 to 3.05 Å) bonds per nm², for the two new faces together.", "Another cut of this face gives 2.12 J/m², as the mean of its two sides.", "The remaining notes are on the crystal's structure and ground state.", "The ground state's moments on uranium are the spins alone, without the orbital moments that spin–orbit coupling brings. The real moments on uranium, and their order, may be quite different, and in many such metals they vanish."]}, "run_times": {"this_property": ["The learned potential PET-OMat, first guess at the structure, which DFT may not use (18 atoms): 9 s on 4 vCPUs (AMD EPYC).", "The learned potential PET-OMat, screening and relaxations of candidate slabs, 3 runs (at most 96 atoms): from 59 s (1 face) to 3.5 min (15 faces) on 16 vCPUs (AMD EPYC), summing to 5.8 min.", "r²SCAN relaxation in a fixed cell, 4 runs (spin-polarised, cell with vacuum): from 3.5 min (36 atoms, 36 k-points, 6 steps) to 13 min (72 atoms, 18 k-points, 8 steps) on 16 vCPUs (AMD EPYC), summing to 27 min.", "r²SCAN single point, 8 runs (spin-polarised): from 1.9 min (18 atoms, 720 k-points) to 9.0 min (72 atoms, 32 k-points, cell with vacuum) on 16 vCPUs (AMD EPYC), summing to 29 min.", "Together these used 16 vCPU-hours.", "These runs were for 4 cuts of its faces together."]}}